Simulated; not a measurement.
{"material": "amorphous SiO₂/largely crystalline HfO₂ with an oxide layer of 50% P and 50% U", "family": "dipole layers between amorphous silica and largely crystalline hafnia", "design": {"dopant": "U", "codopant": "P", "share": 50}, "added_cations_1e14_per_cm2": {"P": 3.63, "U": 3.63}, "method": "Learned potentials made this structure. NEP89 quenched the two films, and PET-MAD relaxed them, and then, with every mass set to 25 u, melted the middle of the stack at 5000 K, held it at 3200 K for 4.5 ps, cooled it to 1400 K in 9 ps and then to 100 K, and relaxed it. r²SCAN at 500 eV (PAW, Γ point, dipole correction) then relaxed it for up to 12 steps, towards 0.12 eV/Å. Atoms tagged 0 stayed where the potentials put them, and those tagged 2 moved as one body. The undoped stacks' and crystalline oxides' values were calculated beforehand in the DFT code, with the same PAW files. A threshold shift is the vacuum step of a blank, which is the same stack with a layer of HfO₂, less this stack's. In trials with P alone, no chain of bonds joined the silica to the hafnia in 3 of 16 cells. The shift of such a cell is that of two separate faces with the oxide between them, and not of a bonded gate stack.", "check_against_measurements": "This method missed its check: for six elements, differences between mean shifts were 0.32 V off, where 0.25 was allowed and predicting no change gives 0.44. That supports a large change's direction, and not its size. The other quantities are unchecked. No measured shift was compared for P. No measured shift was compared for U.", "limits": "There is no silicon channel, gate metal or fixed charge, and the layer was put at the interface by hand. The potentials have no explicit long-range electrostatics. PET-MAD's energies favour large dipoles more than r²SCAN's do, so it probably exaggerates differences between layers. The slab's free faces can set its gap. The melt's height is fixed by an assumed volume for each oxide, which the added thickness mostly repeats.", "note": "This is one small glass. Its step scatters from glass to glass by 0.6 to 1.2 V, depending on the layer, so only the mean of many is a prediction. A state's shares are as the DFT code divides it among the atoms, and another division would give other shares.", "zero_of_the_shifts": "The blank only adds HfO₂ to HfO₂, which should shift nothing, yet its vacuum step lies 0.26 ± 0.05 V from that of the stack with no layer, for an unknown cause. So the zero of these shifts is unsure by about that much, and those from the blank were mostly more negative than the measured ones.", "threshold_shift_of_all_cells_V": {"mean": -0.467, "standard_error": 0.073, "cells": 119, "mean_from_the_stack_with_no_layer": -0.19}, "r2SCAN": {"vacuum_step_hafnia_less_silica_eV": -1.041, "slab_gap_eV": 0.912, "highest_filled_state_shares": {"O": 0.94, "Si": 0.0, "Hf": 0.06, "P": 0.0, "U": 0.0}, "lowest_empty_state_shares": {"O": 0.08, "Si": 0.0, "Hf": 0.0, "P": 0.0, "U": 0.92}, "threshold_shift_V": -0.736, "largest_force_left_eV_per_angstrom": 0.069, "dopants": {"P": {"effective_coordination_number": 3.98, "oxygen_bond_angstrom": 1.536, "share_of_its_oxygens_on_Si": 0.12, "share_of_its_oxygens_on_Hf": 0.44}, "U": {"effective_coordination_number": 4.4, "oxygen_bond_angstrom": 1.995, "share_of_its_oxygens_on_Si": 0.21, "share_of_its_oxygens_on_Hf": 0.32}}, "Si_O_Si_bridges": 42, "oxygens_on_one_Si": 12, "O_O_bonds": 0}, "structure_from_the_learned_potentials": {"cell_angstrom": [10.5, 10.5, 31.0], "elements": "O O Si O Si Si Si O O O O Si O O O O O O O Si O Si O Si O Si Si O O Si O Si O O O O O Si O O Si O Si Si O O Si O O O O Si Si O O O Si O Si O O O O O O O O Si O Si Si O O O O O Hf O O Hf Hf Hf O O Hf O O O O O Hf O O Hf Hf Hf Hf O O O O O Hf O Hf O O O Hf O O O O O O O Hf Hf Hf Hf Hf O Hf Hf O O O O O O Hf O O Hf O O O Hf O O Hf O O O O P O O O O P O O O O U O U O O O U P O O O O U O O O O O P", "tags": "101011100100100101101010100100100100001110111010000001001110011101100010112121111111211222211212121111211221211222221111112121111111211112211111111111111111111111111111111111", "positions_angstrom": [[3.498, 1.249, 10.117], [4.858, 1.587, 7.764], [4.896, 6.733, 9.626], [4.294, 5.002, 6.843], [0.765, 3.281, 11.486], [3.969, 1.036, 11.653], [3.528, 8.85, 13.165], [9.667, 4.363, 6.247], [8.791, 8.791, 8.39], [2.349, 3.482, 11.154], [9.619, 6.216, 7.91], [8.195, 3.984, 6.868], [4.102, 5.586, 10.417], [8.882, 0.385, 5.296], [7.023, 5.058, 6.512], [10.489, 3.988, 10.203], [2.601, 3.229, 6.031], [6.552, 1.054, 13.982], [8.346, 2.693, 10.844], [2.325, 1.642, 6.132], [2.109, 8.071, 13.008], [7.65, 1.052, 6.142], [10.354, 7.48, 17.094], [9.894, 7.629, 8.647], [6.667, 9.728, 12.244], [5.708, 5.776, 7.1], [1.197, 8.036, 6.371], [10.172, 6.743, 12.61], [0.794, 8.129, 7.968], [0.125, 5.529, 6.817], [5.674, 7.834, 10.512], [8.999, 10.402, 8.396], [2.305, 1.253, 7.735], [4.268, 4.367, 12.65], [0.942, 1.291, 5.389], [7.701, 0.554, 7.694], [5.988, 5.991, 8.687], [3.509, 1.893, 8.642], [0.281, 1.71, 11.374], [7.662, 7.384, 12.131], [3.192, 4.83, 11.514], [0.524, 9.231, 5.518], [6.225, 8.145, 11.997], [1.624, 4.944, 17.964], [2.973, 4.873, 16.992], [8.339, 3.732, 8.465], [1.26, 6.667, 13.055], [3.242, 3.494, 8.651], [4.696, 9.592, 7.208], [5.389, 7.23, 6.438], [7.774, 2.646, 6.089], [4.857, 0.524, 6.506], [4.173, 8.086, 7.115], [8.408, 5.343, 10.797], [3.883, 7.493, 8.609], [3.593, 0.827, 5.523], [8.868, 3.999, 10.007], [3.467, 1.787, 13.053], [9.019, 6.716, 11.47], [1.544, 5.079, 7.477], [6.196, 0.616, 5.608], [1.34, 5.89, 14.452], [5.444, 1.803, 11.729], [9.806, 7.459, 10.245], [0.556, 6.672, 5.75], [9.109, 0.324, 9.94], [2.035, 5.856, 11.888], [10.387, 0.167, 5.876], [2.803, 8.039, 6.255], [2.924, 4.26, 7.246], [9.216, 1.361, 11.16], [10.269, 0.291, 7.486], [5.066, 2.824, 22.382], [8.474, 1.013, 22.922], [6.102, 4.509, 23.88], [4.158, 2.848, 18.682], [1.827, 6.256, 24.857], [5.014, 6.268, 22.532], [5.638, 7.852, 20.385], [1.855, 6.263, 20.968], [5.443, 2.754, 20.119], [0.412, 4.16, 14.946], [9.01, 5.44, 15.111], [8.503, 8.129, 22.9], [9.512, 1.007, 24.635], [8.488, 4.395, 22.879], [5.747, 9.23, 18.01], [6.1, 1.009, 23.888], [8.298, 2.757, 24.982], [3.157, 8.007, 24.819], [6.99, 6.261, 23.262], [7.478, 2.633, 21.205], [5.368, 5.738, 18.17], [1.827, 9.753, 24.861], [4.038, 8.007, 22.962], [6.991, 2.758, 23.263], [1.59, 2.968, 20.738], [8.296, 6.251, 24.978], [7.952, 6.315, 21.359], [1.82, 1.023, 20.619], [0.403, 7.659, 21.105], [2.58, 9.845, 22.935], [9.514, 4.507, 24.622], [5.016, 5.939, 14.631], [8.954, 6.07, 17.353], [3.153, 1.005, 24.808], [0.076, 2.749, 23.919], [4.432, 1.023, 20.871], [6.99, 9.759, 23.266], [0.37, 4.825, 21.121], [2.554, 6.247, 22.994], [8.296, 9.753, 24.988], [0.075, 6.254, 23.922], [0.074, 9.753, 23.93], [6.1, 8.009, 23.889], [0.787, 4.502, 25.695], [4.052, 4.527, 22.954], [4.068, 0.991, 22.92], [3.214, 2.786, 16.941], [8.939, 4.284, 20.863], [6.645, 6.342, 19.746], [8.525, 5.062, 19.034], [9.512, 8.007, 24.631], [9.011, 8.229, 20.872], [3.155, 4.509, 24.807], [2.99, 8.04, 21.133], [8.656, 1.192, 18.814], [3.456, 9.505, 14.63], [6.28, 0.862, 19.305], [1.78, 6.165, 18.981], [5.104, 9.737, 19.974], [5.066, 9.687, 22.355], [0.787, 1.007, 25.704], [8.785, 0.955, 20.865], [7.066, 0.918, 16.881], [10.061, 2.546, 20.818], [1.622, 2.859, 15.748], [1.826, 2.754, 24.855], [0.786, 8.001, 25.702], [7.5, 9.793, 21.18], [1.63, 9.561, 20.559], [5.979, 4.667, 20.529], [10.117, 10.019, 21.051], [2.547, 2.674, 22.906], [3.685, 7.51, 16.736], [7.471, 0.018, 13.327], [8.619, 0.702, 12.537], [7.305, 7.123, 16.592], [9.294, 9.656, 17.066], [4.664, 3.305, 15.527], [7.267, 1.529, 18.267], [0.248, 4.954, 17.058], [9.055, 3.058, 15.27], [1.318, 9.456, 16.547], [3.04, 4.473, 21.102], [7.272, 9.231, 16.522], [3.707, 0.777, 16.717], [3.613, 9.386, 16.75], [6.871, 2.969, 18.446], [8.298, 7.606, 19.054], [0.36, 3.749, 12.964], [5.117, 5.721, 16.363], [0.161, 8.953, 17.387], [3.708, 9.975, 11.975], [7.098, 3.963, 13.937], [3.3, 9.599, 19.034], [4.911, 7.941, 12.943], [5.216, 2.791, 13.568], [7.188, 4.539, 16.378], [0.501, 9.157, 18.855], [5.699, 9.055, 15.553], [1.63, 3.472, 18.718], [8.071, 9.628, 14.389], [8.05, 4.198, 15.138]]}, "structure_after_r2SCAN": {"cell_angstrom": [10.5, 10.5, 31.0], "elements": "O O Si O Si Si Si O O O O Si O O O O O O O Si O Si O Si O Si Si O O Si O Si O O O O O Si O O Si O Si Si O O Si O O O O Si Si O O O Si O Si O O O O O O O O Si O Si Si O O O O O Hf O O Hf Hf Hf O O Hf O O O O O Hf O O Hf Hf Hf Hf O O O O O Hf O Hf O O O Hf O O O O O O O Hf Hf Hf Hf Hf O Hf Hf O O O O O O Hf O O Hf O O O Hf O O Hf O O O O P O O O O P O O O O U O U O O O U P O O O O U O O O O O P", "tags": "101011100100100101101010100100100100001110111010000001001110011101100010112121111111211222211212121111211221211222221111112121111111211112211111111111111111111111111111111111", "positions_angstrom": [[3.494, 1.228, 10.102], [4.858, 1.587, 7.764], [4.913, 6.749, 9.618], [4.294, 5.002, 6.843], [0.811, 3.263, 11.388], [3.986, 0.979, 11.61], [3.597, 8.815, 13.113], [9.667, 4.363, 6.247], [8.791, 8.791, 8.39], [2.398, 3.468, 11.112], [9.619, 6.216, 7.91], [8.195, 3.984, 6.868], [4.154, 5.595, 10.426], [8.882, 0.385, 5.296], [7.023, 5.058, 6.512], [10.537, 3.968, 10.11], [2.601, 3.229, 6.031], [6.632, 1.025, 13.914], [8.412, 2.685, 10.835], [2.325, 1.642, 6.132], [2.18, 8.034, 13.005], [7.65, 1.052, 6.142], [10.513, 7.476, 16.85], [9.894, 7.629, 8.647], [6.747, 9.713, 12.182], [5.708, 5.776, 7.1], [1.197, 8.036, 6.371], [10.224, 6.754, 12.599], [0.794, 8.129, 7.968], [0.125, 5.529, 6.817], [5.715, 7.854, 10.48], [8.999, 10.402, 8.396], [2.305, 1.253, 7.735], [4.299, 4.322, 12.619], [0.942, 1.291, 5.389], [7.701, 0.554, 7.694], [5.988, 5.991, 8.687], [3.509, 1.893, 8.642], [0.356, 1.686, 11.292], [7.699, 7.349, 12.118], [3.228, 4.816, 11.485], [0.524, 9.231, 5.518], [6.285, 8.129, 11.962], [1.776, 4.94, 17.755], [3.114, 4.865, 16.766], [8.339, 3.732, 8.465], [1.309, 6.641, 13.021], [3.242, 3.494, 8.651], [4.696, 9.592, 7.208], [5.389, 7.23, 6.438], [7.774, 2.646, 6.089], [4.857, 0.524, 6.506], [4.173, 8.086, 7.115], [8.473, 5.322, 10.801], [3.883, 7.493, 8.609], [3.593, 0.827, 5.523], [8.91, 3.991, 9.983], [3.515, 1.726, 13.012], [9.067, 6.702, 11.465], [1.544, 5.079, 7.477], [6.196, 0.616, 5.608], [1.404, 5.821, 14.39], [5.48, 1.752, 11.67], [9.832, 7.46, 10.243], [0.556, 6.672, 5.75], [9.124, 0.302, 9.937], [2.062, 5.842, 11.833], [10.387, 0.167, 5.876], [2.803, 8.039, 6.255], [2.924, 4.26, 7.246], [9.283, 1.353, 11.127], [10.269, 0.291, 7.486], [5.254, 2.81, 22.159], [8.657, 0.992, 22.693], [6.291, 4.499, 23.643], [4.425, 2.954, 18.439], [2.016, 6.245, 24.62], [5.213, 6.254, 22.31], [5.864, 7.831, 20.248], [2.04, 6.245, 20.756], [5.649, 2.755, 19.917], [0.471, 4.078, 14.823], [9.06, 5.38, 14.964], [8.691, 8.138, 22.654], [9.701, 0.996, 24.398], [8.665, 4.394, 22.639], [5.956, 9.183, 17.898], [6.289, 0.998, 23.65], [8.487, 2.746, 24.744], [3.346, 7.997, 24.581], [7.179, 6.251, 23.025], [7.674, 2.595, 20.98], [5.457, 5.781, 18.056], [2.016, 9.742, 24.623], [4.235, 7.978, 22.733], [7.18, 2.747, 23.025], [1.781, 2.953, 20.576], [8.485, 6.241, 24.74], [8.188, 6.328, 21.116], [1.966, 1.014, 20.362], [0.583, 7.626, 20.936], [2.747, 9.843, 22.669], [9.703, 4.497, 24.385], [5.188, 5.879, 14.51], [9.116, 6.076, 17.163], [3.342, 0.994, 24.571], [0.265, 2.738, 23.682], [4.576, 1.032, 20.645], [7.18, 9.748, 23.028], [0.557, 4.806, 20.894], [2.759, 6.233, 22.765], [8.485, 9.742, 24.751], [0.264, 6.244, 23.684], [0.263, 9.742, 23.693], [6.289, 7.998, 23.652], [0.976, 4.492, 25.458], [4.256, 4.527, 22.728], [4.261, 0.99, 22.702], [3.271, 2.734, 16.848], [9.118, 4.274, 20.638], [6.825, 6.327, 19.552], [8.683, 5.065, 18.82], [9.701, 7.997, 24.394], [9.215, 8.221, 20.631], [3.344, 4.498, 24.57], [3.192, 8.01, 20.899], [8.822, 1.068, 18.622], [3.572, 9.528, 14.551], [6.419, 0.861, 19.092], [1.924, 6.158, 18.764], [5.33, 9.732, 19.852], [5.248, 9.685, 22.126], [0.976, 0.997, 25.467], [9.02, 0.945, 20.664], [7.233, 0.857, 16.702], [10.251, 2.544, 20.576], [1.722, 2.816, 15.592], [2.015, 2.744, 24.618], [0.975, 7.991, 25.465], [7.665, 9.793, 20.917], [1.822, 9.551, 20.413], [6.236, 4.648, 20.37], [10.313, 9.992, 20.902], [2.716, 2.651, 22.65], [3.83, 7.499, 16.573], [7.559, -0.007, 13.264], [8.706, 0.696, 12.508], [7.413, 7.085, 16.375], [9.502, 9.669, 16.862], [4.748, 3.215, 15.346], [7.452, 1.481, 18.084], [0.37, 4.924, 16.9], [9.1, 3.0, 15.183], [1.525, 9.454, 16.459], [3.244, 4.465, 20.868], [7.448, 9.178, 16.434], [3.86, 0.782, 16.62], [3.789, 9.384, 16.648], [7.139, 2.936, 18.263], [8.455, 7.606, 18.76], [0.37, 3.738, 12.851], [5.236, 5.715, 16.247], [0.331, 8.928, 17.232], [3.759, 9.914, 11.898], [7.179, 3.878, 13.784], [3.503, 9.586, 18.849], [4.983, 7.92, 12.919], [5.292, 2.737, 13.478], [7.206, 4.484, 16.213], [0.612, 9.062, 18.722], [5.852, 9.1, 15.452], [1.847, 3.444, 18.483], [8.177, 9.583, 14.297], [8.103, 4.138, 15.007]]}, "run_times": ["melt and quench of 2 cells with the learned potential PET-MAD, 64 runs (174 atoms): 2,369 to 5,615 s each on 4 vCPUs (AMD EPYC, Intel Xeon).", "r²SCAN relaxation, 128 runs (174 atoms): 483 to 8,116 s each on 16 vCPUs (AMD EPYC, Intel Xeon).", "HSE06 single point, 4 runs (174 atoms): 619 to 844 s each on 16 vCPUs (AMD EPYC)."]}